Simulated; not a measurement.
{"formula": "La2TeS2", "space_group": "Immm", "property": "relaxed structure and formation energy", "method": {"name": "r²SCAN+rVV10", "program": "dft"}, "notes": ["A learned potential took the relaxation's first steps, and DFT finished it. No distortion of lower symmetry was looked for, except any that an order of spins or orbitals brings, so the crystal may be unstable against one.", "The values with spin–orbit coupling rest on a further run, with no atom moved. All the others leave it out.", "The hull is built from a list of measured and predicted phases of these elements, in the same method. Most of those were relaxed by a learned potential and then loosely by DFT, which in a few left the potential's cell as it was.", "The formation energy is relative to double hcp La, trigonal Te and orthorhombic S₈.", "The gap in r²SCAN+rVV10 is typically 20 to 30% too narrow, by our tests."], "structure": {"cell": {"a": 4.492, "b": 5.508, "c": 14.428}, "sites": [["La", "4i", 0, 0, 0.1619], ["Te", "2b", 0, 0.5, 0.5], ["S", "4j", 0.5, 0, 0.286]], "relaxed_in": "r²SCAN+rVV10", "before_relaxation": {"source": "a calculated one from the Alexandria database", "space_group": "Immm", "cell": {"a": 4.513, "b": 5.514, "c": 14.541}, "sites": [["La", "4i", 0, 0, 0.1619], ["Te", "2b", 0, 0.5, 0.5], ["S", "4j", 0.5, 0, 0.2838]]}}, "values": {"formation_energy_eV_per_atom": -2.238, "energy_above_hull_meV_per_atom": 106, "cohesive_energy_eV_per_atom": 5.66, "band_gap_eV": 2.28, "gap_is_direct": false, "least_direct_gap_eV": 2.52, "density_g_per_cm3": 4.37, "volume_Å3_per_atom": 35.7, "magnetic_order": "none", "formation_energy_with_spin_orbit_eV_per_atom": -2.237, "band_gap_with_spin_orbit_eV": 2.25, "least_direct_gap_with_spin_orbit_eV": 2.41, "dimensions_of_bonding": 3, "is_polar": false, "nearest_neighbours_Å": {"La–S": 2.86, "La–Te": 3.24}, "neighbours": {"La": "4 S (2 at 2.86 and 2 at 2.87 Å) and 2 Te at 3.24 Å [LaS₄Te₂ octahedron, angles 81 to 103°]", "Te": "4 La at 3.24 Å", "S": "4 La (2 at 2.86 and 2 at 2.87 Å)"}, "lowest_mixture_of_other_formulas": [{"formula": "La2S3", "space_group": "Pnma", "share_of_atoms": 0.667, "formation_energy_eV_per_atom": -2.538, "structure_is_from": "the Materials Project"}, {"formula": "La2Te3", "space_group": "Pnma", "share_of_atoms": 0.333, "formation_energy_eV_per_atom": -1.885, "structure_is_by_analogy": true}], "energy_above_that_mixture_meV_per_atom": 82}, "notes_on_the_results": {"notes": ["Through its 2 Te and 4 S, La shares edges with 7 La, and corners with 4 La (La–S/Te–La 149 to 180°).", "The crystal lies 106 meV per atom above another structure of this formula, one built by analogy with a form of Nd₂TeS₂, in space group P-3m1. That structure has a formation energy of −2.344 eV per atom and 30.1 Å³ per atom, and is listed with 5 atoms in its primitive cell. On its own mesh of k-points, that structure's gap is 2.1 eV in r²SCAN+rVV10.", "The relaxed crystal is itself among the listed phases, one built by analogy with a form of Tb₂TeS₂.", "No moments survive from a start with parallel spins.", "The band gap is indirect, from a point near k = (0.43, 0, 0.08) to the zone-boundary point k = (0, 0, 1). The least direct gap lies at the zone-boundary point k = (0, 0, 1). Here k is in the reciprocal axes of the conventional cell."], "on_the_method": {"known_error": "On compounds with a large volume per atom in our tests, it missed measured formation enthalpies by 0.06 eV per atom and volumes by 1.7% on average. Its competing phases and elements may have used any of our builds. Put on one zero, their energies agreed within 0.13 meV per atom in nine of ten, but about one magnetic run in fifty ended in another state."}}, "run_times": {"relaxation_and_ground_state": ["The learned potential PET-MAD, first guess at the structure, which DFT may not use (5 atoms): 11 s on 4 vCPUs (AMD EPYC).", "r²SCAN+rVV10 single point, 2 runs (5 atoms): 7 s (36 k-points) and 12 s (48 k-points, spin-polarised) on 4 vCPUs (Intel Xeon).", "r²SCAN+rVV10 relaxation (5 atoms, 48 k-points, 6 steps): 13 s on 4 vCPUs (Intel Xeon).", "r²SCAN+rVV10 relaxation (5 atoms, 240 k-points, 4 steps): 12 s on 16 vCPUs (Intel Xeon).", "r²SCAN+rVV10 single point with band energies, 2 runs (5 atoms, 48 k-points): 8 s (bands at 11 k-points) and 14 s (bands at 78 k-points) on 4 vCPUs (Intel Xeon).", "r²SCAN+rVV10+SOC single point with band energies (5 atoms, 36 k-points, bands at 10 k-points): 16 s on 4 vCPUs (Intel Xeon).", "Together these used 8.6 vCPU-minutes."]}}